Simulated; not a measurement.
{"formula": "Ag3NbSe4", "space_group": "P-43m", "property": "refractive index and optical absorption", "method": {"name": "r²SCAN+rVV10 by independent particles, moved to HSE06's gap, without excitons, local fields, phonons or spin–orbit coupling", "program": "dft", "known_error": "In our tests on 54 crystals with direct gaps over 1.2 eV, it missed the refractive index measured below the gap by 3% on average, while Abbe numbers were about a quarter too high, and absorption near the edge was often only half the measured."}, "notes": ["The onsets share the error of HSE06's gap. In our tests on nine compounds of Cu with an early transition metal, HSE06 was usually too wide, by 0.3 eV on average, and in two such oxides of Ag it was within 0.25.", "Coordinates of k are in the reciprocal axes of the conventional cell.", "The remaining notes are on the crystal's structure and ground state.", "r²SCAN+rVV10 puts Cu's and Ag's filled d levels too high, so such a compound's gap is typically 0.6 to 1.1 eV too narrow, and can close."], "caution": "Some of these results are doubtful; see the notes after them.", "values": {"refractive_index_at_long_wavelengths": 2.5, "electronic_permittivity": 6.26, "refractive_index_at_589_nm": 2.77, "abbe_number": null, "onset_of_direct_absorption_at_1_per_μm_eV": 2.65, "onset_above_band_gap_eV": 0.47, "onset_of_direct_absorption_at_10_per_μm_eV": 2.82, "direct_absorption_at_589_nm_per_μm": 0, "efficiency_of_an_ideal_solar_cell_0.5_μm_thick_by_direct_absorption_percent": 7.9}, "structure": {"cell": {"a": 6.126}, "sites": [["Ag", "3c", 0, 0.5, 0.5], ["Nb", "1b", 0.5, 0.5, 0.5], ["Se", "4e", 0.2658, 0.2658, 0.2658]], "relaxed_in": "r²SCAN+rVV10", "starting_structure": "a calculated one, made by putting other elements into a structure from the Materials Project or the Crystallography Open Database and relaxing it with the learned potential PET-OMat"}, "ground_state": {"method": "r²SCAN+rVV10", "program": "dft", "energy_above_hull_meV_per_atom": 23, "magnetic_order": "none"}, "notes_on_the_results": {"notes": ["Every transition is moved up by 0.63 eV, which makes the least direct gap 2.57 eV, as in HSE06. The band gap in HSE06 is 2.18 eV, and without phonons nothing is absorbed between the two.", "The transition across r²SCAN+rVV10's least direct gap, at a point near k = (0.5, 0.5, 0.25), is forbidden or nearly so: its Kane energy 2|p|²/m is under 0.01 eV. The first transition at that point whose mean Kane energy is 1 eV or more lies 2.02 eV higher.", "Up to 10 eV, the mean ε₂, smoothed, has 5 peaks, of which the lowest in energy and the most prominent are 6.1 at 3.2 eV, 8.9 at 3.7 eV, 8.8 at 4.6 eV and 5.4 at 8.0 eV.", "The index rises by 0.3556 from 656 to 486 nm, for an Abbe number of 5.0, which doesn't count, since the crystal absorbs at or near those wavelengths.", "Sunlight (AM1.5G) offers 11.0 mA/cm² above the band gap of 2.18 eV, of which a film 500 nm thick on a mirror, with no reflection at its front, absorbs 4.6 by direct transitions. With only the radiative loss of a perfect absorber with that gap, a film's efficiency would be 7.9%. With so indirect a gap a real film also absorbs with a phonon's help, as silicon does, and could be far more efficient."]}, "run_times": {"this_property": ["HSE06 single point with band energies (8 atoms, 54 k-points, bands at 3 k-points): 40 s on 16 vCPUs (AMD EPYC).", "r²SCAN+rVV10 single point with independent-particle optics, 2 runs (8 atoms, 5×5×5 k-mesh): 21 s (1 k-point for the optics, 21 empty bands) and 2.2 min (47 empty bands) on 4 vCPUs (AMD EPYC).", "Together these used 21 vCPU-minutes."]}}